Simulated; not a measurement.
{"formula": "SmPt4In", "space_group": "F-43m", "property": "surface energy and work function", "of": {"face": "(1 1 1)", "terminations": ["In, with Pt at 0.54 Å beneath it as cut", "3 Pt, with Sm at 1.65 Å beneath it as cut"]}, "method": {"name": "r²SCAN on a slab", "program": "our DFT code", "known_error": "In our r²SCAN tests, work functions were 0.2 eV too low on average and up to 0.7 (37 faces of 16 crystals), and five elements' mean surface energies within 21% of measurement; compounds' are untested."}, "notes": ["The surface stress is rough: in our test on one face of a metal, it went from 0.8 to 1.9 N/m with the mesh and the thickness.", "The cut breaks 23.8 Pt–In (3.16 Å), 11.9 Pt–Pt (2.68 Å), 11.9 Sm–Pt (3.16 Å) and 4.0 Sm–In (3.30 Å) bonds per nm², for the two new faces together.", "The slab's two sides differ, so its energy and stress are their means, and any pair of numbers is in the order of the terminations.", "The slab is bare and stoichiometric. A learned potential (PET-OMat) chose its cut and starting positions, from which r²SCAN relaxed it, with its middle held. A reconstruction may have been missed, and no other thickness was tried.", "The values leave out spin–orbit coupling.", "The remaining notes are on the crystal's structure and ground state.", "Sm is calculated as trivalent, with its 4f electrons held in the core, so their moment and levels are left out. Its PAW file is pslibrary's, regenerated with an added f projector that was set by agreement with VASP.", "The ground state's values with spin–orbit coupling are our DFT code's without it, plus the changes that VASP finds in r²SCAN, since our DFT code can't add it with our PAW files that hold 4f electrons in the core."], "structure": {"cell": {"a": 7.623}, "sites": [["Sm", "4a", 0, 0, 0], ["Pt", "16e", 0.6245, 0.6245, 0.6245], ["In", "4c", 0.25, 0.25, 0.25]], "relaxed_in": "r²SCAN", "starting_structure": "a calculated one from the Materials Project", "slab": {"atoms": 24, "thickness_A": 17.6, "surface_cell": {"a": 5.39, "b": 5.39, "gamma": 120.0}}}, "values": {"mean_surface_energy_J_per_m2": 1.42, "work_function_eV": [4.45, 5.24], "mean_tensile_surface_stress_averaged_over_directions_N_per_m": 1.4, "outer_atoms_move_out_from_slab_middle_A": [{"In": -0.13}, {"Pt": -0.15}]}, "ground_state": {"method": "r²SCAN", "program": "our DFT code", "energy_above_hull_meV_per_atom": 0, "magnetic_order_without_4f_moments": "none"}, "notes_on_the_results": {"notes": ["Another cut of this face gives 1.39 J/m², as the mean of its two sides."]}, "run_times": {"this_property": ["The learned potential PET-OMat, first guess at the structure, which DFT may not use (6 atoms): 7 s on 4 vCPUs (Intel Xeon).", "The learned potential PET-OMat, screening and relaxations of candidate slabs, 3 runs (at most 112 atoms): from 61 s (1 face) to 3.6 min (7 faces) on 16 vCPUs (AMD EPYC), summing to 6.3 min.", "Our DFT code, r²SCAN relaxation in a fixed cell, 6 runs (cell with vacuum): from 31 s (24 atoms, 49 k-points, 6 steps) to 3.4 min (60 atoms, 21 k-points, 6 steps) on 16 vCPUs (AMD EPYC), summing to 9.4 min.", "Our DFT code, r²SCAN single point, 9 runs: from 29 s (24 atoms, 121 k-points, cell with vacuum) to 3.5 min (60 atoms, 44 k-points, cell with vacuum) on 16 vCPUs (AMD EPYC), summing to 14 min.", "Our DFT code, r²SCAN single point, 2 runs (6 atoms): 77 s (1,815 k-points) and 2.6 min (2,200 k-points) on 4 vCPUs (AMD EPYC).", "Together these used 8.2 vCPU-hours.", "These runs were for 6 cuts of its faces together."]}}